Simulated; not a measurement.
{"formula": "TiV3N4", "space_group": "Pm-3m", "property": "magnetic ground state among collinear orders", "method": {"name": "r²SCAN", "program": "dft", "known_error": "On metals of V to Ni other than oxides and halides in our tests, it told rightly whether a magnet has a net moment or is an antiferromagnet in 82 of 96, made strong magnets' net moments 14% too large on average, and gave moments to 13 of 22 that have no magnetic order. Its competing phases and elements may have used one too. Put on one zero, their energies agreed within 0.13 meV per atom in nine of ten, but about one magnetic run in fifty ended in another state."}, "notes": ["The moments are spins alone, and a site's is that within a sphere whose radius is about 0.4 of its atom's shortest bond.", "r²SCAN can give a metal moments that are too large, or that the real one lacks, and can choose the wrong order."], "caution": "Some of these results are doubtful; see the notes after them.", "values": {"magnetic_order": "antiferromagnetic", "kind_of_order_is_decided_in_this_method": true, "net_moment_μB_per_formula_unit": 0.0, "site_moments_μB": {"V": [1.34, -1.34]}, "list_of_orders": [{"order": "the ground state's order (spins opposed in half of the V–V pairs at 2.94 Å and all at 4.16 Å)", "energy_meV_per_magnetic_atom": -172}, {"order": "spins opposed in 2/3 of the V–V pairs at 2.94 Å and 1/3 at 4.16 Å", "energy_meV_per_magnetic_atom": -91}, {"order": "spins opposed in 2/3 of the V–V pairs at 2.94 Å and none at 4.16 Å", "energy_meV_per_magnetic_atom": -80}, {"order": "spins opposed in 1/3 of the V–V pairs at 2.94 Å and 1/3 at 4.16 Å", "energy_meV_per_magnetic_atom": -56}, {"order": "parallel spins (0.9 μB on V)", "energy_meV_per_magnetic_atom": 0}]}, "structure": {"cell": {"a": 4.18}, "sites": [["Ti", "1a", 0, 0, 0], ["V", "3c", 0, 0.5, 0.5], ["N", "1b", 0.5, 0.5, 0.5], ["N", "3d", 0.5, 0, 0]], "relaxed_in": "r²SCAN", "starting_structure": "an ordered model of a disordered alloy, made by putting other elements into a structure from the Materials Project or the Crystallography Open Database and relaxing it with the learned potential PET-OMat"}, "ground_state": {"method": "r²SCAN", "program": "dft", "energy_above_hull_meV_per_atom": 70}, "notes_on_the_results": {"notes": ["By their coarse meshes of k-points, the list's energies can be several meV off.", "Spins are opposed in half of the V–V pairs at 2.96 Å and in all at 4.18 Å. The spins form alternating (111) layers, 2.4 Å apart. The pairs that N bridges at over 140° are V–N–V at 4.18 Å (180°), all opposed.", "This is the lowest state found from six collinear starts. The list's distances and energies, per V, are from rougher runs with fewer k-points, on the structure relaxed from parallel spins. With the two compared states relaxed and with the full k-points, this state lies 181 meV per V below parallel spins. The list leaves out the state without moments, which lies at +59.", "In its magnetic order, a distortion strains the crystal by up to 0.5%, which is averaged out in the structure that is given."]}}